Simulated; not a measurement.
{"formula": "Cd4ZnS5", "space_group": "R3m", "property": "surface energy and band edges", "of": {"face": "(1 1 -2 6)", "terminations": ["S, with Cd at 0.22 Å, S at 0.35 Å, Cd at 0.57 Å, S at 0.82 Å and Zn at 0.97 Å beneath it as cut", "Cd, with S at 0.21 Å, Cd at 0.35 Å, S at 0.57 Å and Zn at 0.76 Å beneath it as cut"]}, "method": {"name": "r²SCAN on a slab", "program": "dft"}, "notes": ["The cut breaks 8.2 Cd–S (2.52 to 2.53 Å) and 1.6 Zn–S (2.44 Å) bonds per nm², for the two new faces together.", "The slab's two sides differ, so its energy and stress are their means, and any pair of numbers is in the order of the terminations.", "The slab is bare and stoichiometric. A learned potential (PET-OMat) chose its cut.", "The remaining notes are on the crystal's structure and ground state.", "The gap in r²SCAN is typically 20 to 30% too narrow, by our tests."], "caution": "Some of these results are doubtful; see the notes after them.", "values": {"mean_surface_energy_J_per_m2": null, "ionisation_energy_eV": null, "electron_affinity_eV": null}, "structure": {"cell": {"a": 4.078, "c": 50.371}, "sites": [["Cd", "3a", 0, 0, 0], ["Cd", "3a", 0, 0, 0.1963], ["Cd", "3a", 0, 0, 0.4019], ["Cd", "3a", 0, 0, 0.5981], ["Zn", "3a", 0, 0, 0.7988], ["S", "3a", 0, 0, 0.0503], ["S", "3a", 0, 0, 0.2465], ["S", "3a", 0, 0, 0.4524], ["S", "3a", 0, 0, 0.6484], ["S", "3a", 0, 0, 0.8449]], "relaxed_in": "r²SCAN", "starting_structure": "a calculated one from the Alexandria database", "slab": {"atoms": 90, "thickness_A": 17.8, "surface_cell": {"a": 7.06, "b": 17.44, "gamma": 82.2}}}, "ground_state": {"method": "r²SCAN", "program": "dft", "energy_above_hull_meV_per_atom": 24, "magnetic_order": "none"}, "notes_on_the_results": {"notes": ["As cut, the slab has an electric field inside, from a polar cut or from charge that passes between its sides, and it wasn't relaxed. Another termination of this face needn't have one. Such a field tilts a slab's levels, and makes its energy depend on its thickness. So its figures are unreliable, and none is given as a value."], "on_the_method": {"known_error": "None applies, since it gives no value."}}, "run_times": {"this_property": ["The learned potential PET-OMat, first guess at the structure, which DFT may not use (10 atoms): 10 s on 4 vCPUs (AMD EPYC).", "The learned potential PET-OMat, screening and relaxations of candidate slabs, 5 runs (at most 128 atoms): from 48 s (1 face) to 3.5 min (14 faces) on 16 vCPUs, summing to 9.1 min.", "r²SCAN relaxation in a fixed cell (50 atoms, 3 k-points, cell with vacuum, 4 steps): 28 s on 16 vCPUs (AMD EPYC).", "r²SCAN relaxation in a fixed cell (80 atoms, 3 k-points, cell with vacuum, 4 steps): 5 s on one H100 GPU.", "r²SCAN single point, 14 runs: from 25 s (50 atoms, 6 k-points, cell with vacuum) to 9.1 min (90 atoms, 32 k-points, cell with vacuum) on 16 vCPUs (AMD EPYC), summing to 42 min.", "r²SCAN single point, 7 runs: from 9 s (10 atoms, 60 k-points) to 4.8 min (80 atoms, 6 k-points, cell with vacuum) on 4 vCPUs, summing to 7.2 min.", "r²SCAN single point, 3 runs (cell with vacuum): from 4 s (80 atoms, 5 k-points) to 13 s (90 atoms, 32 k-points) on one H100 GPU, summing to 23 s.", "r²SCAN single point with band energies (80 atoms, 6 k-points, bands at 17 k-points, cell with vacuum): 8 s on one H100 GPU.", "r²SCAN single point with band energies, 2 runs (10 atoms, bands at 1 k-point): 3 s (25 k-points) and 10 s (49 k-points) on 4 vCPUs (AMD EPYC).", "HSE06 single point (10 atoms, 49 k-points): 13 s on 16 vCPUs (AMD EPYC).", "HSE06 single point (50 atoms, 2 k-points, cell with vacuum): 16 min on 16 vCPUs (AMD EPYC).", "Together these used 19 vCPU-hours and 36 s of an H100.", "These runs were for 8 cuts of its faces together."]}}